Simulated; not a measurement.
{"formula": "UOTe", "space_group": "P4/nmm", "property": "optical response and colour of a metal", "method": {"name": "r²SCAN", "program": "dft", "known_error": "In our tests on 21 metals, its reflectance near 633 nm missed the measured one by 4 percentage points in the median, but by 19 to 28 in copper, TiN and AuAl₂, and in an earlier test by 38 in VN."}, "notes": ["The spectrum is that of independent particles, without local fields or spin–orbit coupling. The free electrons' damping isn't calculated, but taken as 0.1 eV. The transitions between bands are smeared by 0.1 eV, and their lifetimes, which would smooth peaks and dips, are left out.", "A reflectance is a flat surface's at normal incidence, and the colour is that of its mirror reflection in daylight. They and ε are means over polarisations. The film is free-standing and has that mean ε, and the sunlight is AM1.5G. The sphere is far smaller than the wavelength, and a value for a range is a mean over photon energy.", "These are the figures of the magnetic order that is given, and can change much with that order. The plasma energy and colour can be far off if the moments are false. Correlation, which makes the electrons of a narrow f band heavier, is left out, so the real plasma energies are probably lower. r²SCAN misplaces the f levels of uranium, so the transitions from or to them are unreliable.", "The remaining notes are on the crystal's structure and ground state.", "A partly filled 5f shell has several states in r²SCAN, and a calculation can end in one that is up to 0.1 eV per atom above the lowest, with another gap and another ranking of the magnetic orders. In our tests, r²SCAN's volumes for metals with moments on uranium ran from 4% too small to 7% too large.", "DFT can miss strong correlation in the 5f bands of uranium, so the real states at the Fermi level may be quite different.", "Without a U, r²SCAN can turn an insulating oxide or halide with moments into a metal.", "r²SCAN can give a metal moments that are too large, or that the real one lacks, and can choose the wrong order."], "caution": "Some of these results are doubtful; see the notes after them.", "structure": {"origin_choice": 2, "cell": {"a": 4.035, "c": 7.634}, "sites": [["U", "2c", 0.25, 0.25, 0.1618], ["O", "2a", 0.75, 0.25, 0], ["Te", "2c", 0.25, 0.25, 0.6388]], "relaxed_in": "r²SCAN", "starting_structure": "a measured one from the Crystallography Open Database"}, "values": {"unscreened_plasma_energy_of_free_electrons_eV": null, "polarisation_of_plasmon_and_onset": "none, as they are those of the mean ε", "lowest_plasmon_eV": null, "interband_onset_eV": null, "reflectance_percent": {"450 nm": 34, "550 nm": 36, "633 nm": 37, "650 nm": 37}, "permittivity_at_633_nm": {"ε1": 10, "ε2": 9.8}, "interband_ε2": {"0.5 eV": 13, "0.75 eV": 8.7, "1 eV": 7.7, "1.25 eV": 8.4, "1.5 eV": 7.5, "2 eV": 9.7, "3 eV": 9.5, "5 eV": 6.7}, "colour_CIELAB": {"L*": 67, "a*": 0, "b*": 2, "C*": 2}, "sunlight_absorbed_by_an_opaque_piece_percent": 64, "daylight_through_a_10_nm_film_percent": 40, "width_of_hyperbolic_range_eV": 0.0, "absorption_of_a_small_sphere_in_water_um2_per_um3": {"400 to 700 nm": 11, "700 to 1350 nm": 4.2}, "mean_interband_ε2_from_800_to_2500_nm": 8.6}, "ground_state": {"method": "r²SCAN", "program": "dft", "energy_above_hull_meV_per_atom": 0, "magnetic_order": "ferromagnetic"}, "notes_on_the_results": {"notes": ["In this method it is a semimetal, whose few free carriers depend on how the Fermi level is smeared. Their plasma energy comes out about 0.9 eV (1.0 across c and 0.7 along c), which is too rough to count as a value, and the plasmon gets none either.", "Up to 8 eV, the mean ε₂ of the transitions between bands has local peaks of 9.9 at 2.2 eV and 9.6 at 5.6 eV. It is already over 1 at 0.3 eV, the lowest energy that is looked at, so no onset is given.", "Between 0.5 and 5 eV, a small sphere of it in water absorbs with its most prominent peak at 3.76 eV, where its cross-section for each volume is 31 μm² per μm³ and ε is 2.0 + 6.6i for the polarisation that absorbs most. The sphere's plasmon needs ε₁ near −3.5 and a small ε₂.", "From 6.95 eV to 7.67 eV, ε₁ is negative for one polarisation and positive for another. But to count as hyperbolic it has to be larger in size than ε₂ in both, and no such range is 0.05 eV wide. Within that stretch it comes nearest at 7.57 eV, where ε is −1.2 + 6.4i across c and 1.7 + 8.8i along c.", "The remaining notes are on the crystal's structure and ground state.", "The ground state's moments on uranium are the spins alone, without the orbital moments that spin–orbit coupling brings. The real moments on uranium, and their order, may be quite different, and in many such metals they vanish.", "Spin–orbit coupling takes the ground state's density of states at the Fermi level from 0.23 to 0.17 per eV per atom."]}, "run_times": {"this_property": ["r²SCAN single point with independent-particle optics (6 atoms, 784 k-points, 60 empty bands, spin-polarised): 64 min on 4 vCPUs (AMD EPYC)."]}}